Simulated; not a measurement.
{"formula": "FeCoSi", "space_group": "P-3m1", "property": "relaxed structure and formation energy", "method": {"name": "r²SCAN", "program": "dft", "known_error": "On magnetic metals in our tests, it missed measured formation enthalpies by 0.08 eV per atom and volumes by 2% on average."}, "notes": ["A learned potential took the relaxation's first steps, and DFT finished it. No distortion of lower symmetry was looked for, except any that an order of spins or orbitals brings, so the crystal may be unstable against one.", "The hull is built from a list of measured and predicted phases of these elements, in the same method. Most of those were relaxed by a learned potential and then loosely by DFT, which in a few left the potential's cell as it was.", "In our tests the cohesive energies of 22 transition metals missed by 0.4 eV per atom on average, and a compound carries its elements' errors in proportion.", "The states at the Fermi level are averaged over about 0.1 eV.", "A label such as Fe1 counts that element's sites, in the structure's order.", "The formation energy is relative to ferromagnetic bcc Fe, ferromagnetic fcc Co (lower in r²SCAN than its usual form) and diamond Si.", "r²SCAN puts the magnetic metals Cr, Fe and Co too low in energy beside many of their compounds, so one that has been made can seem unstable, most of all where that element is among its competing phases. In our tests, the formation energies of CoSb, Co₂P, Zr₂Co, HfCo₂, FeGe, FeSi and Cr₃Si lay about 0.1 to 0.2 eV per atom above measured ones, but those of Pt's alloys with Cr or Fe (CrPt₃, FePt, FePt₃ and Fe₃Pt) lay about as far below.", "r²SCAN can give a metal moments that are too large, or that the real one lacks, and can choose the wrong order."], "values": {"formation_energy_eV_per_atom": -0.35, "energy_above_hull_meV_per_atom": 38, "cohesive_energy_eV_per_atom": 5.04, "band_gap_eV": 0.0, "states_at_fermi_level_per_eV_per_atom": 0.21, "unenhanced_sommerfeld_coefficient_mJ_per_K2_per_mol_of_atoms": 0.49, "density_g_per_cm3": 7.41, "volume_Å3_per_atom": 10.68, "magnetic_order": "ferromagnetic", "kind_of_order_is_decided_in_this_method": true, "net_moment_μB_per_formula_unit": 3.0, "dimensions_of_bonding": 3, "is_polar": false, "nearest_neighbours_Å": {"Co–Si": 2.38, "Fe–Co": 2.4, "Fe–Si": 2.41}, "neighbours": {"Fe1": "6 Co at 2.40 Å, 2 Fe at 2.42 Å and 6 Si at 2.76 Å", "Fe2": "6 Si at 2.41 Å, 2 Fe at 2.42 Å and 6 Co at 2.77 Å", "Co": "5 Si (3 at 2.38, 1 at 2.40 and 1 at 2.43 Å), 6 Fe (3 at 2.40 and 3 at 2.77 Å) and 3 Co at 2.79 Å", "Si": "5 Co (3 at 2.38, 1 at 2.40 and 1 at 2.43 Å), 6 Fe (3 at 2.41 and 3 at 2.76 Å) and 3 Si at 2.81 Å"}, "lowest_mixture_of_other_formulas": [{"formula": "Fe3Co3Si2", "space_group": "R3m", "share_of_atoms": 0.667, "formation_energy_eV_per_atom": -0.383, "structure_is_from": "the Materials Project"}, {"formula": "FeCoSi2", "space_group": "P2_1", "share_of_atoms": 0.333, "formation_energy_eV_per_atom": -0.397, "structure_is_from": "the Materials Project"}], "energy_above_that_mixture_meV_per_atom": 38}, "structure": {"cell": {"a": 3.913, "c": 4.832}, "sites": [["Fe", "1a", 0, 0, 0], ["Fe", "1b", 0, 0, 0.5], ["Co", "2d", "1/3", "2/3", 0.17], ["Si", "2d", "1/3", "2/3", 0.6736]], "relaxed_in": "r²SCAN", "before_relaxation": {"source": "a calculated one from the Materials Project", "space_group": "Pnma", "cell": {"a": 4.887, "b": 3.781, "c": 7.126}, "sites": [["Fe", "4c", 0.0444, 0.25, 0.226], ["Co", "4c", 0.1783, 0.25, 0.5637], ["Si", "4c", 0.2078, 0.25, 0.894]]}}, "notes_on_the_results": {"notes": ["The crystal's relaxation began in space group Pnma with 12 atoms in the primitive cell, and didn't keep that symmetry, though it ended within 0.03 Å of some that it had lacked.", "Another structure of this formula, one from the Materials Project in space group Pnma, lies 90 meV per atom above the crystal."]}, "run_times": {"relaxation_and_ground_state": ["r²SCAN single point, 7 runs (12 atoms): from 22 s (336 k-points, light settings) to 2.0 min (336 k-points, spin-polarised, light settings) on 4 vCPUs, summing to 8.0 min.", "r²SCAN single point, 21 runs (spin-polarised): from 15 s (12 atoms, 400 k-points, light settings) to 5.2 min (12 atoms, 336 k-points, light settings) on 16 vCPUs, summing to 27 min.", "r²SCAN single point, 4 runs (24 atoms, spin-polarised, light settings): from 9 s (180 k-points) to 1.7 min (200 k-points) on one H100 GPU, summing to 3.4 min.", "r²SCAN relaxation, 8 runs (spin-polarised): from 68 s (24 atoms, 150 k-points, 3 steps) to 13 min (24 atoms, 140 k-points, 19 steps) on 16 vCPUs (AMD EPYC), summing to 40 min.", "r²SCAN relaxation (24 atoms, 144 k-points, spin-polarised, 20 steps): 2.4 min on one H100 GPU.", "r²SCAN single point, 2 runs (spin-polarised): 4.0 min (6 atoms, 1,350 k-points) and 11 min (24 atoms, 140 k-points) on 4 vCPUs (Intel Xeon).", "r²SCAN single point, 2 runs (24 atoms, 336 k-points, spin-polarised): 1.9 to 2.1 min each on 16 vCPUs (Intel Xeon).", "r²SCAN relaxation, 2 runs (24 atoms, 140 k-points, spin-polarised): 3.9 min (5 steps) and 5.0 min (8 steps) on 16 vCPUs (Intel Xeon).", "r²SCAN single point with band energies, 4 runs (6 atoms, 1,350 k-points, spin-polarised): from 1.8 min (bands at 60 k-points) to 6.3 min (bands at 70 k-points) on 4 vCPUs (Intel Xeon), summing to 15 min.", "Together these used 24 vCPU-hours and 5.8 min of an H100."]}}